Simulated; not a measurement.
{"formula": "RbScF4", "space_group": "Cmcm", "property": "refractive index and optical absorption", "method": {"name": "r²SCAN by independent particles, moved to HSE06's gap, without excitons, local fields, phonons or spin–orbit coupling", "program": "dft", "known_error": "In our tests on 54 crystals with direct gaps over 1.2 eV, it missed the refractive index measured below the gap by 3% on average, while Abbe numbers were about a quarter too high, and absorption near the edge was often only half the measured."}, "notes": ["The onsets rest on HSE06's gap, which is too narrow in such halides, and leave out excitons, which lower a real edge and so take back part of that error. In our tests on five, that gap lay from 1.5 eV under the measured edge of absorption to 0.3 above it.", "The remaining notes are on the crystal's structure and ground state.", "The gap of a halide in r²SCAN is typically 25 to 35% too narrow, by our tests."], "structure": {"cell": {"a": 4.096, "b": 12.988, "c": 7.993}, "sites": [["Rb", "4c", 0, 0.2692, 0.25], ["Sc", "4a", 0, 0, 0], ["F", "4b", 0, 0.5, 0], ["F", "4c", 0, 0.0345, 0.25], ["F", "8f", 0, 0.1487, 0.5488]], "relaxed_in": "r²SCAN", "starting_structure": "a calculated one from the Materials Project"}, "values": {"refractive_index_at_long_wavelengths": 1.43, "electronic_permittivity": 2.04, "refractive_index_at_589_nm": 1.43, "refractive_index_at_589_nm_by_polarisation": {"along a": 1.42, "along b": 1.46, "along c": 1.42}, "birefringence_at_long_wavelengths": 0.035, "birefringence_at_589_nm": 0.036, "abbe_number": 87, "onset_of_direct_absorption_at_1_per_μm_eV": 9.23, "onset_above_band_gap_eV": 0.69, "onset_of_direct_absorption_at_10_per_μm_eV": 9.3, "direct_absorption_at_589_nm_per_μm": 0, "efficiency_of_an_ideal_solar_cell_0.5_μm_thick_by_direct_absorption_percent": 0.0}, "ground_state": {"method": "r²SCAN", "program": "dft", "energy_above_hull_meV_per_atom": 8, "magnetic_order": "none"}, "notes_on_the_results": {"notes": ["Every transition is moved up by 1.77 eV, which makes the least direct gap 8.58 eV, as in HSE06. The band gap in HSE06 is 8.54 eV, and without phonons nothing is absorbed between the two.", "The transition across r²SCAN's least direct gap, at Γ, is weak: its Kane energy 2|p|²/m is 0.02 eV, as a mean over polarisations (0.05 along a, 0.00 along b and 0.00 along c). The first transition at that point whose mean Kane energy is 1 eV or more lies 0.86 eV higher.", "Direct absorption that is under 1 per μm, but can still matter in a thick piece, begins at the least direct gap of 8.58 eV.", "The polarisations' onsets lie close together: their spread, from where one reaches 1 per μm to where all do, is 0.05 eV.", "Up to 16 eV, the mean ε₂, smoothed by 0.1 eV, has peaks of 2.1 at 9.7 eV, 3.0 at 12.5 eV and 1.4 at 14.7 eV."]}, "run_times": {"this_property": ["HSE06 single point with band energies (12 atoms, 45 k-points, bands at 7 k-points): 32 s on 16 vCPUs (Intel Xeon).", "r²SCAN single point with independent-particle optics (12 atoms, 96 k-points, 107 bands, k·p interpolation between the k-points): 82 s on 4 vCPUs (Intel Xeon).", "r²SCAN single point with independent-particle optics (12 atoms, 96 k-points, 1 k-point for the optics, 42 empty bands): 25 s on 4 vCPUs (Intel Xeon).", "Together these used 16 vCPU-minutes."]}}